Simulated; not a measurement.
{"formula": "SnS2", "space_group": "P6_3mc", "property": "point defect", "of": {"defect": "S on Sn's site"}, "method": {"name": "r²SCAN+rVV10 supercell at one k-point, searched from several starting structures in PBEsol, corrected for its size, and set against HSE06's band edges", "program": "VASP 6.6.1, with our DFT code for the band edges and the permittivity, and pydefect 0.10.1 for the correction", "known_error": "This sort of defect wasn't checked systematically, but donors' levels deeper than 0.1 eV were 0.4 eV from measured ones on average, and anion vacancies' 0.6 eV; formation energies were 0.5 eV off for Schottky and Frenkel pairs, nearly all in halides, and a like calculation of neutral oxygen vacancies was 0.8 eV off."}, "notes": ["Charges from +2 to 0 were calculated, in a supercell of 54 atoms whose images lie 11.0 Å apart. There, at one mean-value k-point, away from Γ, VASP relaxed eight defect structures with PBEsol, and then, with r²SCAN+rVV10, the best at each charge that the defect held. A relaxation stops, often at its first step in the second functional, once it is predicted to gain under 4 meV more in the first or 8 meV in the second, and that gain is counted. One that runs out of steps may have up to 50 meV left. The size correction (after Kumagai and Oba) uses a static permittivity of 5.5 to 16.8 by axis.", "The remaining notes are on the crystal's structure and ground state.", "The gap in r²SCAN+rVV10 is typically 20 to 30% too narrow, by our tests."], "caution": "Some of these results are doubtful; see the notes after them.", "structure": {"cell": {"a": 3.661, "c": 11.943}, "sites": [["Sn", "2b", "1/3", "2/3", 0], ["S", "2a", 0, 0, 0.1227], ["S", "2b", "1/3", "2/3", 0.3774]], "relaxed_in": "r²SCAN+rVV10", "starting_structure": "a calculated one from the Materials Project"}, "values": {"host_band_gap_eV": 2.15, "stable_charges": [1, 0], "further_charges_may_be_stable": true, "transition_levels": [{"charges": "+1/0", "above_valence_band_eV": 0.3, "below_conduction_band_eV": 1.85}], "formation_energy_with_fermi_level_at_valence_band_top_eV": {"+2": 2.14, "+1": 1.47, "0": 1.77}, "formation_energy_with_fermi_level_in_mid_gap_eV": 1.77, "growth_for_these_energies": {"favours_the_defect": "most", "chemical_potentials_from_elements_at_0_K_eV": {"S": 0.0, "Sn": -1.56}, "in_equilibrium_with": ["elemental S"]}, "opposite_growth": {"chemical_potentials_from_elements_at_0_K_eV": {"S": -0.52, "Sn": -0.53}, "in_equilibrium_with": ["solid Sn₂S₃ from the Materials Project"], "adds_to_formation_energy_eV": 1.55}, "unpaired_electrons": {"+1": 1, "0": 0}, "capture_of_a_carrier": {"charge_before": 1, "captures": "electron", "zero_phonon_line_eV": 1.85, "relaxation_energy_eV": 0.26, "mean_phonon_energy_meV": 33, "huang_rhys_factor": 8.0, "classical_barrier_to_nonradiative_capture_eV": 2.4, "emission_peak_if_radiative_eV": 1.59, "emission_width_at_300_K_eV": 0.29}}, "ground_state": {"method": "r²SCAN+rVV10", "program": "our DFT code", "energy_above_hull_meV_per_atom": 0, "magnetic_order": "none"}, "notes_on_the_results": {"notes": ["Aligned by the mean electrostatic potential, HSE06's valence-band top lies 0.39 eV below r²SCAN+rVV10's, and its conduction-band bottom 0.19 eV above r²SCAN+rVV10's, whose gap is 1.57 eV with the supercell's settings. These values leave out spin–orbit coupling, which hardly changes the ground state's gap. Unless it is said below, a deep level stays put while those edges move, so its depth changes by that edge's shift.", "At a charge of +1, with one unpaired electron and 74% of the atoms' spin on seven S, it has 6 S at 2.38 to 2.44 Å, where Sn had 6 S at 2.57 Å. At a charge of 0, it has 6 S at 2.44 to 2.49 Å, where Sn had 6 S at 2.57 Å.", "At a charge of +1 the defect can capture an electron from the conduction-band bottom, which frees 1.85 eV. The atoms then move, by 1.3 amu^½ Å in mass-weighted distance, and give 0.26 eV to phonons, so the emission peaks at 1.59 eV. Of that relaxation, 0.13 eV is the correction for the cell's size, mostly for the ions' polarisation beyond it. The motion and its forces are only those within the cell. By the forces that set off that motion, the phonons' mean energy is 33 meV, and so the Huang–Rhys factor is 8.0. That makes the band 0.22 eV wide at half its height in the cold, and 0.29 eV at 300 K. The two states' parabolas cross 2.4 eV up, which is the classical barrier to capture without light. Any error in HSE06's gap passes into these energies. Stiff modes rule the phonons' mean energy, so the Huang–Rhys factor is a lower bound. In our tests in GaN, this method's emission peaks were 0.15 to 0.9 eV too low.", "No run was made at a negative charge, since the search stops where PBEsol shows no level of the defect's own for more electrons, so such a state isn't ruled out.", "At a charge of +2, where it isn't stable, the last carriers may be the band's own, which only so small a cell holds near the defect. The level (+1/0) lies inside r²SCAN's own valence band, and would leave the gap if it moved with that edge to HSE06's. Only the nearest neighbours are listed, so longer bonds may be left out."]}, "run_times": {"this_property": ["Our DFT code, r²SCAN single point, 2 runs (6 atoms): 9 s (98 k-points) and 13 s (400 k-points) on 4 vCPUs (Intel Xeon).", "Our DFT code, r²SCAN single point with band energies, 4 runs (6 atoms): from 7 s (192 k-points, bands at 4 k-points) to 19 s (98 k-points, bands at 64 k-points) on 4 vCPUs, summing to 45 s.", "Our DFT code, HSE06 single point with band energies (6 atoms, 98 k-points, bands at 4 k-points): 38 s on 16 vCPUs (AMD EPYC).", "Our DFT code, r²SCAN DFPT Γ-point phonons, permittivity and Born charges with their ground state (6 atoms, 192 k-points, further k-points of its own for the field's response): 18 s on 16 vCPUs (AMD EPYC).", "pydefect, finite-size charge corrections, 6 runs: 2 to 3 s each on 4 vCPUs (AMD EPYC), summing to 15 s.", "Its runs, timed or not, include those on the perfect crystal, and any on an element, but not those behind its hull of competing phases."]}}